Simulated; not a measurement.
{"formula": "Pd5AgAu4", "space_group": "P4/mmm", "property": "optical response and colour of a metal", "method": {"name": "r²SCAN", "program": "dft", "known_error": "In our tests on 21 metals, its reflectance near 633 nm missed the measured one by 4 percentage points in the median, but by 19 to 28 in copper, TiN and AuAl₂, and in an earlier test by 38 in VN."}, "notes": ["The spectrum is that of independent particles, without local fields or spin–orbit coupling. The free electrons' damping isn't calculated, but taken as 0.1 eV. The transitions between bands are smeared by 0.1 eV, and their lifetimes, which would smooth peaks and dips, are left out.", "A reflectance is a flat surface's at normal incidence, and the colour is that of its mirror reflection in daylight. They and ε are means over polarisations. The film is free-standing and has that mean ε, and the sunlight is AM1.5G. The sphere is far smaller than the wavelength, and a value for a range is a mean over photon energy.", "r²SCAN puts the filled d bands of Au too high, so any transitions from them begin too low, in a true metal by some tenths of an eV.", "The lowest plasmon is taken as the first energy at which ε₁ rises through zero with an ε₂ under 2, or under 5 if that zero is sharp. The strongest peak of energy loss can lie far higher. Over 8 eV ε₁ often grazes zero, so the plasmon can be many eV wide, and another zero could have counted. Its energy hasn't been tested against measurement."], "structure": {"cell": {"a": 2.841, "c": 19.982}, "sites": [["Pd", "1a", 0, 0, 0], ["Pd", "2g", 0, 0, 0.2003], ["Pd", "2g", 0, 0, 0.4005], ["Ag", "1d", 0.5, 0.5, 0.5], ["Au", "2h", 0.5, 0.5, 0.1001], ["Au", "2h", 0.5, 0.5, 0.3005]], "relaxed_in": "r²SCAN", "starting_structure": "a calculated one from the Alexandria database"}, "values": {"unscreened_plasma_energy_of_free_electrons_eV": 6.43, "least_unscreened_plasma_energy_over_polarisations_eV": 5.71, "polarisation_of_plasmon_and_onset": "across c", "lowest_plasmon_eV": 22.44, "interband_onset_eV": null, "reflectance_percent": {"450 nm": 50, "550 nm": 56, "633 nm": 60, "650 nm": 61}, "permittivity_at_633_nm": {"ε1": -7.0, "ε2": 16}, "interband_ε2": {"0.5 eV": 22, "0.75 eV": 26, "1 eV": 24, "1.25 eV": 22, "1.5 eV": 19, "2 eV": 15, "3 eV": 12, "5 eV": 4.9}, "plasmonic_quality_−ε1/ε2_at_633_nm": 0.45, "colour_CIELAB": {"L*": 80, "a*": 1, "b*": 6, "C*": 6}, "sunlight_absorbed_by_an_opaque_piece_percent": 35, "daylight_through_a_10_nm_film_percent": 30, "width_of_hyperbolic_range_eV": 0.0, "absorption_of_a_small_sphere_in_water_um2_per_um3": {"400 to 700 nm": 20, "700 to 1350 nm": 5.4}, "mean_interband_ε2_from_800_to_2500_nm": 23}, "ground_state": {"method": "r²SCAN", "program": "dft", "energy_above_hull_meV_per_atom": 20, "magnetic_order": "none"}, "notes_on_the_results": {"notes": ["The free electrons' plasma energy is 6.43 eV (6.8 across c and 5.7 along c). The plasmon is given for light polarised across c, where the crystal conducts best. That polarisation's ε₁ first rises through zero at 7.07 eV, but with an ε₂ of 3.2 that is too damped to count as a plasmon. With such a loss a zero counts only if its width is under a fifth of its energy, and this one's width is more than that energy. The lowest zero that is sharp, or has little loss, is the plasmon at 22.44 eV.", "For light polarised across c, the ε₂ of the transitions between bands is already over 1 at 0.3 eV, the lowest energy that is looked at, so no onset is given. A clear window, in which it stays under 1 just above the plasmon, is looked for only where the plasmon lies under 5 eV.", "The absorption of a small sphere of it in water has no strong, clear peak between 0.5 and 5 eV, but rises to 88 μm² per μm³ by 5 eV. The sphere's plasmon needs ε₁ near −3.5 and a small ε₂.", "From 6.22 eV to 7.06 eV, ε₁ is negative for one polarisation and positive for another. But to count as hyperbolic it has to be larger in size than ε₂ in both, and no such range is 0.05 eV wide. Within that stretch it comes nearest at 6.79 eV, where ε is −0.19 + 3.4i across c and 0.19 + 3.4i along c."]}, "run_times": {"this_property": ["r²SCAN single point with independent-particle optics (10 atoms, 484 k-points, 242-point k-mesh for the optics, 172 bands, k·p interpolation between the k-points): 3.1 min on 4 vCPUs (AMD EPYC)."]}}